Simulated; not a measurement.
{"formula": "TaW5Mo6", "space_group": "Immm", "property": "optical response and colour of a metal", "method": {"name": "r²SCAN", "program": "dft", "known_error": "In our tests on 21 metals, its reflectance near 633 nm missed the measured one by 4 percentage points in the median, but by 19 to 28 in copper, TiN and AuAl₂, and in an earlier test by 38 in VN."}, "notes": ["The spectrum is that of independent particles, without local fields or spin–orbit coupling. The free electrons' damping isn't calculated, but taken as 0.1 eV. The transitions between bands are smeared by 0.1 eV, and their lifetimes, which would smooth peaks and dips, are left out.", "A reflectance is a flat surface's at normal incidence, and the colour is that of its mirror reflection in daylight. They and ε are means over polarisations. The film is free-standing and has that mean ε, and the sunlight is AM1.5G. The sphere is far smaller than the wavelength, and a value for a range is a mean over photon energy.", "The lowest plasmon is taken as the first energy at which ε₁ rises through zero with an ε₂ under 2, or under 5 if that zero is sharp. The strongest peak of energy loss can lie far higher. Over 8 eV ε₁ often grazes zero, so the plasmon can be many eV wide, and another zero could have counted. Its energy hasn't been tested against measurement."], "values": {"unscreened_plasma_energy_of_free_electrons_eV": 6.53, "least_unscreened_plasma_energy_over_polarisations_eV": 6.36, "polarisation_of_plasmon_and_onset": "none, as they are those of the mean ε", "lowest_plasmon_eV": 12.35, "interband_onset_eV": null, "reflectance_percent": {"450 nm": 55, "550 nm": 53, "633 nm": 57, "650 nm": 59}, "permittivity_at_633_nm": {"ε1": -1.2, "ε2": 23}, "interband_ε2": {"0.5 eV": 35, "0.75 eV": 29, "1 eV": 32, "1.25 eV": 31, "1.5 eV": 31, "2 eV": 22, "3 eV": 25, "5 eV": 24}, "plasmonic_quality_−ε1/ε2_at_633_nm": 0.05, "colour_CIELAB": {"L*": 78, "a*": 2, "b*": -1, "C*": 3}, "sunlight_absorbed_by_an_opaque_piece_percent": 36, "daylight_through_a_10_nm_film_percent": 19, "width_of_hyperbolic_range_eV": 0.0, "absorption_of_a_small_sphere_in_water_um2_per_um3": {"400 to 700 nm": 10, "700 to 1350 nm": 4.2}, "mean_interband_ε2_from_800_to_2500_nm": 31}, "structure": {"cell": {"a": 4.482, "b": 6.334, "c": 13.441}, "sites": [["Ta", "2a", 0, 0, 0], ["W", "2d", 0.5, 0, 0.5], ["W", "4i", 0, 0, 0.3334], ["W", "4j", 0.5, 0, 0.1672], ["Mo", "4h", 0, 0.2476, 0.5], ["Mo", "8l", 0, 0.2511, 0.1678]], "relaxed_in": "r²SCAN", "starting_structure": "a calculated one from the Alexandria database"}, "ground_state": {"method": "r²SCAN", "program": "dft", "energy_above_hull_meV_per_atom": 0, "magnetic_order": "none"}, "notes_on_the_results": {"notes": ["The free electrons' plasma energy is 6.53 eV (6.6 along a, 6.6 along b and 6.4 along c). The mean ε₁ first rises through zero at 2.01 eV, but with an ε₂ of 23 that is too damped to count as a plasmon. The lowest zero that is sharp, or has little loss, is the plasmon at 12.35 eV.", "Up to 8 eV, the mean ε₂ of the transitions between bands has a local peak of 25 at 4.8 eV. It is already over 1 at 0.3 eV, the lowest energy that is looked at, so no onset is given. A clear window, in which it stays under 1 just above the plasmon, is looked for only where the plasmon lies under 5 eV.", "The absorption of a small sphere of it in water has no strong, clear peak between 0.5 and 5 eV, but rises to 22 μm² per μm³ by 5 eV. The sphere's plasmon needs ε₁ near −3.5 and a small ε₂.", "From 3.10 eV to 3.19 eV, ε₁ is negative for one polarisation and positive for another, and that is the widest of several such stretches. But to count as hyperbolic it has to be larger in size than ε₂ in both, and no such range is 0.05 eV wide. Within that stretch it comes nearest at 3.15 eV, where ε is 0.28 + 24i along a, −0.20 + 23i along b and −0.12 + 24i along c."]}, "run_times": {"this_property": ["r²SCAN single point with independent-particle optics (12 atoms, 320 k-points, 160-point k-mesh for the optics, 202 bands, k·p interpolation between the k-points): 4.2 min on 4 vCPUs (AMD EPYC)."]}}